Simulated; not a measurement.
{"formula": "YPd3Ga2", "space_group": "P6_3/mmc", "property": "electric field gradients and quadrupole couplings", "method": {"name": "r²SCAN", "program": "our DFT code", "known_error": "In our tests on 74 crystals, 83 quadrupole couplings of various elements lay typically 10% from the measured ones, and within 25% four times in five, though small ones can be far off."}, "notes": ["The gradients are for atoms at rest. Vzz is the tensor's principal value of largest size. A coupling is the size of eQVzz/h, for the isotope's tabulated quadrupole moment Q (Stone, IAEA, INDC(NDS)-0833, 2021). A site's number counts its element's sites in the structure's order."], "caution": "Some of these results are doubtful; see the notes after them.", "values": {"sites": {"Y": {"Vzz_1e21_V_per_m2": -3.21, "asymmetry": 0.0}, "Pd1": {"Vzz_1e21_V_per_m2": 2.9, "asymmetry": 0.0, "isotope": "105Pd", "quadrupole_coupling_size_MHz": 46.2, "highest_NQR_line_MHz": 13.9}, "Pd2": {"Vzz_1e21_V_per_m2": 1.02, "asymmetry": 0.0, "isotope": "105Pd", "quadrupole_coupling_size_MHz": 16.2, "highest_NQR_line_MHz": 4.87}, "Ga": {"Vzz_1e21_V_per_m2": 5.44, "asymmetry": 0.0, "Vzz_axis": "along c (towards a neighbouring Pd)", "isotope": "69Ga", "quadrupole_coupling_size_MHz": 22.5, "highest_NQR_line_MHz": 11.2}}}, "structure": {"cell": {"a": 4.367, "c": 12.423}, "sites": [["Y", "2b", 0, 0, 0.25], ["Pd", "2a", 0, 0, 0], ["Pd", "4f", "1/3", "2/3", 0.1234], ["Ga", "4f", "1/3", "2/3", 0.5843]], "relaxed_in": "r²SCAN", "starting_structure": "a calculated one from the Alexandria database"}, "ground_state": {"method": "r²SCAN", "program": "our DFT code", "energy_above_hull_meV_per_atom": 0, "magnetic_order": "none"}, "notes_on_the_results": {"notes": ["By Löwdin's projections, Ga's p orbital along the axis of Vzz holds 0.70 electrons, and the two across it 0.81 each on average. These counts move charge from anions to cations, so they compare only between sites with like neighbours, and to about 0.03 electron. In our tests an imbalance of under 0.2 electron followed the gradient poorly.", "The gradient at Pd1 and Pd2 is what is left of large parts that cancel. In our repeats of gradients over 0.3 × 10²¹ V/m² that passed our other checks, our DFT code's and VASP's sizes differed by over a quarter at 3 of 36 sites of Pd and 12 of 55 of Pt.", "At Y, Pd1 and Pd2, a coarser mesh of k-points may change the gradient by up to a quarter, or by 0.04 × 10²¹ V/m² where it is small.", "The remaining notes are on the crystal's structure and ground state.", "Learned potentials relaxed some other structures of this formula and put them higher, and DFT didn't calculate them, so one may still be lower."]}, "run_times": {"this_property": ["Our DFT code, r²SCAN single point with electric field gradients (12 atoms, 1,125 k-points): 13 s on 16 vCPUs (AMD EPYC).", "Our DFT code, r²SCAN single point with electric field gradients (12 atoms, 484 k-points): 20 s on 4 vCPUs (AMD EPYC).", "Our DFT code, r²SCAN single point (12 atoms, 484 k-points): 34 s on 4 vCPUs (AMD EPYC).", "Together these used 7.1 vCPU-minutes."]}}